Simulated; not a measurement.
{"formula": "AgScCr2O8·2H2O", "space_group": "P-1", "property": "electric field gradients and quadrupole couplings", "method": {"name": "r²SCAN", "program": "dft", "known_error": "In our tests on 74 crystals, 83 quadrupole couplings of various elements lay typically 10% from the measured ones, and within 25% four times in five, though small ones can be far off."}, "notes": ["The gradients are for atoms at rest. Vzz is the tensor's principal value of largest size. A coupling is the size of eQVzz/h, for the isotope's tabulated quadrupole moment Q (Stone, IAEA, INDC(NDS)-0833, 2021). A site's number counts its element's sites in the structure's order.", "Our tests had no ²H. Where water or a CH₃, NH₃ or NH₄ group turns, a measured coupling is an average, and can be far smaller.", "The remaining notes are on the crystal's structure and ground state.", "The gap in r²SCAN is typically 20 to 30% too narrow, by our tests."], "caution": "Some of these results are doubtful; see the notes after them.", "values": {"sites": {"Ag": {"Vzz_1e21_V_per_m2": 8.76, "asymmetry": 0.45}, "Sc": {"Vzz_1e21_V_per_m2": -0.79, "asymmetry": 0.2, "Vzz_axis": "at 25° to its shortest bond (to O)", "isotope": "45Sc", "quadrupole_coupling_size_MHz": 4.2, "highest_NQR_line_MHz": 0.897}, "Cr": {"Vzz_1e21_V_per_m2": -1.0, "asymmetry": 0.28, "isotope": "53Cr", "quadrupole_coupling_size_MHz": 3.64, "highest_NQR_line_MHz": 1.85}, "O1": {"Vzz_1e21_V_per_m2": 4.17, "asymmetry": 0.53, "isotope": "17O", "quadrupole_coupling_size_MHz": 2.58, "highest_NQR_line_MHz": 0.739}, "O2": {"Vzz_1e21_V_per_m2": -14.1, "asymmetry": 0.73, "isotope": "17O", "quadrupole_coupling_size_MHz": 8.74, "highest_NQR_line_MHz": 2.42}, "O3": {"Vzz_1e21_V_per_m2": 2.99, "asymmetry": 0.44, "isotope": "17O", "quadrupole_coupling_size_MHz": 1.85, "highest_NQR_line_MHz": 0.536}, "O4": {"Vzz_1e21_V_per_m2": 4.08, "asymmetry": 0.6, "isotope": "17O", "quadrupole_coupling_size_MHz": 2.53, "highest_NQR_line_MHz": 0.714}, "O5": {"Vzz_1e21_V_per_m2": 2.97, "asymmetry": 0.82, "isotope": "17O", "quadrupole_coupling_size_MHz": 1.84, "highest_NQR_line_MHz": 0.502}, "H1": {"Vzz_1e21_V_per_m2": 3.53, "asymmetry": 0.13, "isotope": "2H", "quadrupole_coupling_size_MHz": 0.244, "highest_NQR_line_MHz": 0.191}, "H2": {"Vzz_1e21_V_per_m2": 3.48, "asymmetry": 0.13, "isotope": "2H", "quadrupole_coupling_size_MHz": 0.24, "highest_NQR_line_MHz": 0.188}}}, "structure": {"cell": {"a": 5.585, "b": 6.04, "c": 7.32, "alpha": 110.95, "beta": 90.16, "gamma": 117.43}, "sites": [["Ag", "1a", 0, 0, 0], ["Sc", "1b", 0, 0, 0.5], ["Cr", "2i", 0.3647, 0.7627, 0.1825], ["O", "2i", 0.1744, 0.9201, 0.2474], ["O", "2i", 0.2196, 0.4201, 0.5613], ["O", "2i", 0.2153, 0.4786, 0.2118], ["O", "2i", 0.319, 0.0367, 0.6759], ["O", "2i", 0.3883, 0.7025, 0.9539], ["H", "2i", 0.2415, 0.493, 0.459], ["H", "2i", 0.2938, 0.5633, 0.697]], "relaxed_in": "r²SCAN", "starting_structure": "a measured one from the Crystallography Open Database"}, "ground_state": {"method": "r²SCAN", "program": "dft", "energy_above_hull_meV_per_atom": 0, "magnetic_order": "none"}, "notes_on_the_results": {"notes": ["Where the asymmetry is near 1, Vzz's sign and axis say little."]}, "run_times": {"this_property": ["r²SCAN single point with electric field gradients (18 atoms, 210 k-points): 13 s on 16 vCPUs (AMD EPYC)."]}}